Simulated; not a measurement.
{"material": "amorphous SiO₂/largely crystalline HfO₂ with an oxide layer of 75% Mg and 25% Ga", "family": "dipole layers between amorphous silica and largely crystalline hafnia", "design": {"dopant": "Ga", "codopant": "Mg", "share": 75}, "added_cations_1e14_per_cm2": {"Ga": 1.81, "Mg": 5.44}, "method": "Learned potentials made this structure. NEP89 quenched the two films, and PET-MAD relaxed them, and then, with every mass set to 25 u, melted the middle of the stack at 5000 K, held it at 3200 K for 4.5 ps, cooled it to 1400 K in 9 ps and then to 100 K, and relaxed it. r²SCAN at 500 eV (PAW, Γ point, dipole correction) then relaxed it for up to 12 steps, towards 0.12 eV/Å. Atoms tagged 0 stayed where the potentials put them, and those tagged 2 moved as one body. The undoped stacks' and crystalline oxides' values were calculated beforehand in the DFT code, with the same PAW files. A threshold shift is the vacuum step of a blank, which is the same stack with a layer of HfO₂, less this stack's.", "check_against_measurements": "This method missed its check: for six elements, differences between mean shifts were 0.32 V off, where 0.25 was allowed and predicting no change gives 0.44. That supports a large change's direction, and not its size. The other quantities are unchecked. No measured shift was compared for Ga.", "limits": "There is no silicon channel, gate metal or fixed charge, and the layer was put at the interface by hand. The potentials have no explicit long-range electrostatics. PET-MAD's energies favour large dipoles more than r²SCAN's do, so it probably exaggerates differences between layers. The slab's free faces can set its gap. The melt's height is fixed by an assumed volume for each oxide, which the added thickness mostly repeats.", "note": "This is one small glass. Its step scatters from glass to glass by 0.6 to 1.2 V, depending on the layer, so only the mean of many is a prediction. A state's shares are as the DFT code divides it among the atoms, and another division would give other shares.", "zero_of_the_shifts": "The blank only adds HfO₂ to HfO₂, which should shift nothing, yet its vacuum step lies 0.26 ± 0.05 V from that of the stack with no layer, for an unknown cause. So the zero of these shifts is unsure by about that much, and those from the blank were mostly more negative than the measured ones. This layer's mean shift is negative from the blank and positive from the stack with no layer, so the calculation doesn't show which way it moves a threshold.", "threshold_shift_of_all_cells_V": {"mean": -0.257, "standard_error": 0.077, "cells": 128, "mean_from_the_stack_with_no_layer": 0.007}, "r2SCAN": {"vacuum_step_hafnia_less_silica_eV": -0.41, "slab_gap_eV": 3.611, "highest_filled_state_shares": {"Si": 0.0, "O": 0.95, "Hf": 0.05, "Mg": 0.0, "Ga": 0.0}, "lowest_empty_state_shares": {"Si": 0.09, "O": 0.57, "Hf": 0.12, "Mg": 0.18, "Ga": 0.04}, "threshold_shift_V": -0.751, "largest_force_left_eV_per_angstrom": 0.107, "dopants": {"Ga": {"effective_coordination_number": 4.43, "oxygen_bond_angstrom": 1.904, "share_of_its_oxygens_on_Si": 0.33, "share_of_its_oxygens_on_Hf": 0.67}, "Mg": {"effective_coordination_number": 4.08, "oxygen_bond_angstrom": 2.031, "share_of_its_oxygens_on_Si": 0.45, "share_of_its_oxygens_on_Hf": 0.77}}, "Si_O_Si_bridges": 42, "oxygens_on_one_Si": 12, "O_O_bonds": 0}, "structure_from_the_learned_potentials": {"cell_angstrom": [10.5, 10.5, 28.0], "elements": "Si Si O O Si O Si O Si Si O O O O O O Si O O Si O O Si O O O O O Si O O O O Si O O Si Si O O Si O Si Si O O Si Si O O O O O O Si O O O O O O O Si O O Si O Si Si O O Si O O O O O O Hf O Hf O O O Hf O O O O O O O Hf O O Hf O O O Hf O Hf Hf Hf Hf O Hf O Hf Hf O Hf O O O O O Hf O O Hf Hf O O Hf Hf O O O O O O O O O Hf Hf O O O Hf O Hf Hf Mg O Mg O O O Ga Mg O O O O Mg Ga Mg Mg O", "tags": "01010000111000011101111001001111111001100001110001010110001110011110111022211112211121111122122211112122122121122121211221212111121112221121111211111111111111111", "positions_angstrom": [[4.026, 0.804, 6.044], [7.752, 3.27, 12.039], [7.85, 9.579, 5.197], [7.536, 7.069, 10.051], [6.425, 9.243, 5.955], [7.815, 1.216, 8.411], [9.622, 6.257, 5.873], [5.628, 2.714, 8.691], [4.261, 7.765, 10.642], [0.05, 4.169, 11.344], [1.003, 8.252, 12.84], [0.784, 2.546, 5.352], [5.471, 4.987, 5.404], [0.204, 5.222, 5.172], [9.85, 6.064, 7.491], [5.113, 7.499, 9.287], [6.765, 1.907, 9.502], [1.995, 9.432, 8.824], [6.724, 6.075, 7.465], [6.364, 6.454, 9.028], [10.493, 4.687, 9.805], [3.582, 3.917, 10.121], [8.404, 1.31, 14.152], [9.876, 7.841, 5.526], [8.093, 5.905, 5.363], [4.266, 9.368, 10.938], [2.8, 4.302, 5.292], [1.184, 4.244, 7.365], [7.879, 8.446, 10.886], [6.054, 0.778, 10.471], [1.482, 6.586, 8.545], [1.994, 1.461, 9.657], [6.562, 4.101, 12.798], [4.711, 4.031, 9.022], [5.833, 5.071, 9.62], [3.598, 0.368, 7.577], [8.024, 10.09, 8.321], [1.58, 7.978, 9.367], [4.342, 8.731, 16.967], [4.524, 2.376, 5.887], [1.084, 0.961, 5.656], [5.212, 10.276, 5.571], [9.383, 9.387, 5.767], [0.122, 8.897, 11.68], [9.128, 4.202, 12.097], [1.476, 2.886, 14.408], [1.238, 4.073, 5.753], [2.177, 0.593, 8.366], [4.113, 4.438, 7.544], [2.788, 1.663, 12.054], [6.049, 7.687, 5.556], [2.659, 7.486, 10.523], [2.629, 0.649, 5.175], [8.237, 9.566, 9.799], [5.528, 10.19, 11.544], [6.734, 9.429, 7.557], [9.28, 9.691, 7.372], [1.032, 0.646, 7.243], [7.533, 2.964, 10.456], [1.253, 4.922, 12.207], [0.235, 8.137, 10.246], [10.432, 10.447, 5.074], [4.257, 4.004, 5.987], [5.161, 0.207, 13.029], [4.174, 2.3, 14.832], [1.453, 1.287, 11.184], [0.604, 10.46, 11.456], [0.467, 5.274, 8.385], [1.016, 1.347, 14.752], [6.602, 8.952, 11.778], [0.554, 2.625, 11.345], [6.55, 6.152, 5.87], [5.663, 9.8, 22.114], [8.128, 8.38, 20.771], [3.113, 9.923, 22.227], [9.626, 8.558, 16.162], [4.685, 6.288, 17.388], [9.518, 9.908, 18.358], [5.97, 4.947, 18.099], [0.136, 9.951, 22.27], [9.964, 1.377, 21.917], [7.374, 4.925, 16.54], [0.335, 8.207, 20.167], [6.963, 3.134, 18.52], [9.731, 4.714, 21.784], [10.003, 6.32, 14.741], [4.856, 5.054, 14.764], [9.717, 3.011, 18.431], [9.332, 1.233, 16.638], [0.427, 4.76, 20.132], [3.224, 6.581, 22.155], [8.152, 4.529, 20.6], [5.609, 1.573, 18.196], [0.728, 3.04, 22.064], [8.597, 6.406, 22.245], [6.884, 9.985, 20.544], [2.212, 6.361, 14.405], [1.783, 2.91, 18.422], [5.564, 4.993, 20.121], [3.604, 7.069, 15.906], [5.692, 1.324, 20.308], [8.1, 10.088, 16.896], [4.367, 8.263, 21.665], [2.057, 3.036, 20.538], [5.731, 6.127, 13.464], [2.88, 8.29, 20.251], [1.769, 9.986, 20.621], [1.385, 1.263, 16.372], [4.419, 1.077, 21.918], [0.198, 1.199, 18.125], [1.812, 8.257, 16.351], [9.79, 8.056, 21.822], [0.537, 6.466, 22.126], [5.494, 8.392, 19.947], [2.958, 4.828, 20.31], [1.536, 6.528, 18.507], [5.945, 1.767, 22.926], [8.452, 6.7, 16.008], [10.048, 1.095, 14.142], [8.815, 2.986, 22.626], [7.093, 6.355, 20.728], [0.487, 4.735, 18.004], [8.203, 0.896, 21.196], [0.402, 1.206, 20.222], [4.487, 4.964, 21.819], [0.87, 4.837, 14.793], [3.841, 1.067, 17.419], [6.683, 10.136, 18.504], [7.052, 8.303, 16.507], [3.644, 3.041, 21.988], [1.544, 9.988, 18.523], [10.037, 4.148, 16.208], [7.765, 10.401, 14.68], [5.716, 6.793, 22.102], [2.897, 1.172, 20.396], [1.851, 6.49, 20.557], [8.313, 3.026, 16.92], [6.846, 1.347, 16.72], [6.176, 4.319, 22.606], [4.643, 3.44, 17.53], [3.034, 2.776, 16.598], [6.979, 6.682, 18.694], [0.344, 8.184, 17.908], [7.005, 2.834, 21.686], [2.763, 3.609, 11.733], [7.863, 2.683, 14.872], [2.847, 9.932, 17.054], [9.055, 8.572, 11.997], [4.795, 7.738, 14.43], [8.0, 1.745, 12.613], [3.638, 1.023, 13.631], [5.9, 3.324, 14.623], [2.092, 0.232, 14.228], [7.341, 6.976, 14.203], [4.502, 6.748, 11.896], [9.691, 6.414, 17.679], [0.603, 8.0, 14.763], [5.725, 8.07, 18.025], [6.483, 8.843, 14.538], [2.262, 6.779, 12.467], [2.035, 4.687, 16.471]]}, "structure_after_r2SCAN": {"cell_angstrom": [10.5, 10.5, 28.0], "elements": "Si Si O O Si O Si O Si Si O O O O O O Si O O Si O O Si O O O O O Si O O O O Si O O Si Si O O Si O Si Si O O Si Si O O O O O O Si O O O O O O O Si O O Si O Si Si O O Si O O O O O O Hf O Hf O O O Hf O O O O O O O Hf O O Hf O O O Hf O Hf Hf Hf Hf O Hf O Hf Hf O Hf O O O O O Hf O O Hf Hf O O Hf Hf O O O O O O O O O Hf Hf O O O Hf O Hf Hf Mg O Mg O O O Ga Mg O O O O Mg Ga Mg Mg O", "tags": "01010000111000011101111001001111111001100001110001010110001110011110111022211112211121111122122211112122122121122121211221212111121112221121111211111111111111111", "positions_angstrom": [[4.026, 0.804, 6.044], [7.847, 3.301, 11.976], [7.85, 9.579, 5.197], [7.599, 7.018, 10.048], [6.425, 9.243, 5.955], [7.815, 1.216, 8.411], [9.622, 6.257, 5.873], [5.628, 2.714, 8.691], [4.348, 7.8, 10.591], [0.154, 4.21, 11.346], [1.161, 8.333, 12.731], [0.784, 2.546, 5.352], [5.471, 4.987, 5.404], [0.204, 5.222, 5.172], [9.85, 6.064, 7.491], [5.205, 7.548, 9.242], [6.792, 1.938, 9.494], [2.016, 9.444, 8.81], [6.724, 6.075, 7.465], [6.401, 6.439, 9.027], [10.533, 4.693, 9.804], [3.589, 3.896, 10.176], [8.62, 1.371, 14.012], [9.876, 7.841, 5.526], [8.093, 5.905, 5.363], [4.352, 9.396, 10.907], [2.8, 4.302, 5.292], [1.184, 4.244, 7.365], [7.964, 8.404, 10.863], [6.131, 0.8, 10.481], [1.502, 6.58, 8.504], [1.976, 1.514, 9.602], [6.665, 4.126, 12.742], [4.69, 4.022, 9.043], [5.806, 5.084, 9.618], [3.598, 0.368, 7.577], [8.024, 10.09, 8.321], [1.631, 7.97, 9.316], [4.603, 8.752, 16.84], [4.524, 2.376, 5.887], [1.084, 0.961, 5.656], [5.212, 10.276, 5.571], [9.383, 9.387, 5.767], [0.202, 8.929, 11.615], [9.218, 4.225, 12.059], [1.701, 3.003, 14.059], [1.238, 4.073, 5.753], [2.177, 0.593, 8.366], [4.113, 4.438, 7.544], [2.941, 1.566, 11.943], [6.049, 7.687, 5.556], [2.755, 7.503, 10.43], [2.629, 0.649, 5.175], [8.276, 9.536, 9.777], [5.634, 10.177, 11.524], [6.734, 9.429, 7.557], [9.28, 9.691, 7.372], [1.032, 0.646, 7.243], [7.583, 3.026, 10.393], [1.32, 5.022, 12.19], [0.297, 8.128, 10.203], [10.432, 10.447, 5.074], [4.257, 4.004, 5.987], [5.324, 0.159, 13.03], [4.357, 2.4, 14.654], [1.539, 1.299, 11.149], [0.61, 10.51, 11.37], [0.467, 5.274, 8.385], [1.235, 1.508, 14.589], [6.686, 8.919, 11.745], [0.731, 2.691, 11.389], [6.55, 6.152, 5.87], [6.008, 9.9, 21.945], [8.473, 8.481, 20.602], [3.458, 10.023, 22.058], [9.873, 8.638, 16.024], [4.992, 6.346, 17.312], [9.83, 9.986, 18.206], [6.322, 5.005, 17.955], [0.481, 10.051, 22.101], [10.309, 1.477, 21.748], [7.677, 4.988, 16.365], [0.675, 8.292, 19.994], [7.306, 3.186, 18.359], [10.076, 4.814, 21.615], [10.226, 6.412, 14.586], [5.036, 5.145, 14.738], [10.054, 3.096, 18.259], [9.602, 1.294, 16.498], [0.769, 4.866, 19.958], [3.569, 6.681, 21.986], [8.497, 4.629, 20.431], [5.928, 1.644, 18.018], [1.073, 3.14, 21.894], [8.942, 6.506, 22.076], [7.229, 10.085, 20.375], [2.438, 6.456, 14.27], [2.146, 3.048, 18.273], [5.922, 5.065, 19.959], [3.826, 7.061, 15.825], [6.037, 1.424, 20.139], [8.386, 10.155, 16.746], [4.712, 8.363, 21.496], [2.402, 3.136, 20.369], [5.881, 6.188, 13.393], [3.225, 8.39, 20.082], [2.114, 10.086, 20.452], [1.606, 1.558, 16.198], [4.764, 1.177, 21.749], [0.494, 1.274, 17.966], [2.073, 8.329, 16.213], [10.134, 8.156, 21.653], [0.882, 6.566, 21.957], [5.852, 8.461, 19.767], [3.303, 4.928, 20.141], [1.876, 6.618, 18.326], [6.29, 1.867, 22.757], [8.692, 6.791, 15.859], [10.268, 1.211, 13.992], [9.16, 3.086, 22.457], [7.438, 6.455, 20.558], [0.811, 4.832, 17.833], [8.548, 0.996, 21.027], [0.746, 1.314, 20.053], [4.832, 5.064, 21.65], [1.098, 4.938, 14.606], [4.126, 1.157, 17.249], [7.022, 10.283, 18.353], [7.294, 8.382, 16.371], [3.989, 3.141, 21.819], [1.859, 10.1, 18.344], [10.348, 4.2, 16.035], [8.022, 10.449, 14.543], [6.061, 6.893, 21.932], [3.242, 1.272, 20.227], [2.196, 6.59, 20.388], [8.633, 3.101, 16.756], [7.096, 1.429, 16.502], [6.521, 4.419, 22.436], [5.026, 3.52, 17.297], [3.345, 2.905, 16.49], [7.35, 6.736, 18.511], [0.635, 8.26, 17.757], [7.35, 2.934, 21.517], [2.81, 3.563, 11.86], [8.133, 2.768, 14.716], [3.172, 9.994, 16.905], [9.15, 8.551, 11.956], [4.986, 7.784, 14.349], [8.137, 1.761, 12.487], [3.818, 1.042, 13.554], [6.11, 3.402, 14.609], [2.266, 0.301, 14.179], [7.524, 7.007, 14.092], [4.59, 6.789, 11.84], [10.018, 6.48, 17.493], [0.846, 8.09, 14.649], [5.985, 8.056, 17.87], [6.665, 8.915, 14.431], [2.406, 6.845, 12.359], [2.336, 4.797, 16.276]]}, "run_times": ["melt and quench of 2 cells with the learned potential PET-MAD, 64 runs (161 atoms): 2,047 to 5,762 s each on 4 vCPUs (AMD EPYC, Intel Xeon).", "r²SCAN relaxation, 128 runs (161 atoms): 95 to 1,109 s each on 16 vCPUs (AMD EPYC, Intel Xeon).", "HSE06 single point, 4 runs (161 atoms): 437 to 727 s each on 16 vCPUs (AMD EPYC, Intel Xeon)."]}